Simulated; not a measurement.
{"formula": "CsLaHgTe3", "space_group": "Cmcm", "property": "band gap", "method": {"name": "HSE06, without phonons or spin–orbit coupling, but for the values that name the coupling", "program": "dft", "known_error": "In our tests on 150 semiconductors to which it gave 1 to 4 eV, HSE06 missed the measured gap by 0.3 eV on average, and was up to about 1 eV too narrow in ionic ones."}, "notes": ["The change that spin–orbit coupling makes to the gap is from HSE06 made self-consistent with it.", "In our tests on 16 gaps under 4 eV, HSE06 with the coupling was 0.2 eV narrower than measured on average, and it can be 1 eV narrower in an ionic crystal."], "values": {"band_gap_eV": 1.83, "gap_type": "direct", "valence_top_at": "Γ", "conduction_bottom_at": "Γ", "least_direct_gap_eV": 1.83, "band_gap_with_spin_orbit_eV": 1.58, "least_direct_gap_with_spin_orbit_eV": 1.58}, "structure": {"cell": {"a": 4.643, "b": 16.595, "c": 12.112}, "sites": [["Cs", "4c", 0, 0.252, 0.25], ["La", "4a", 0, 0, 0], ["Hg", "4c", 0, 0.5428, 0.25], ["Te", "4c", 0, 0.9339, 0.25], ["Te", "8f", 0, 0.3691, 0.5523]], "relaxed_in": "r²SCAN+rVV10", "starting_structure": "a calculated one from the Open Quantum Materials Database"}, "ground_state": {"method": "r²SCAN+rVV10", "program": "dft", "energy_above_hull_meV_per_atom": 0, "band_gap_eV": 1.43, "band_gap_with_spin_orbit_eV": 1.23, "magnetic_order": "none"}, "run_times": {"this_property": ["HSE06 single point (12 atoms, 48 k-points): 31 s on 32 vCPUs (Intel Xeon).", "HSE06 single point (12 atoms, 10 k-points): 15 s on 16 vCPUs (Intel Xeon).", "HSE06+SOC single point (12 atoms, 10 k-points): 3.8 min on 16 vCPUs (Intel Xeon).", "Together these used 81 vCPU-minutes."]}}